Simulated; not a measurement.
{"title": "On bare amorphous Al₂O₃, TiF₄ hands one F to one Al atom, while the rest of it bonds to an O atom", "sort": "barrier of a ligand's transfer to an oxide", "process": "A model of a step in thermal atomic layer etching. Materials and reagents are varied systematically, so this pair needn't be a known or workable etch.", "equation": "O* + TiF₄ → O–TiF₃* + F*", "notation": "A star marks what is bound to the surface. Each gas is the one written molecule, though some would condense or form dimers, as those of Al and Ga do strongly.", "surface": "bare amorphous Al₂O₃. The reacting atom is one of the top Al atoms, chosen for its low coordination. It starts with 3 O as neighbours. Only paths that hand the ligand to that atom were searched.", "series": [{"series": "On oxides, TiF₄ hands one F to a metal atom, while the rest of it bonds to an O atom", "what_changes": "the surface", "here": "bare amorphous Al₂O₃"}, {"series": "On bare amorphous Al₂O₃, a reagent hands one F to one Al atom, while the rest of it bonds to an O atom", "what_changes": "the reagent", "here": "TiF₄"}, {"series": "On bare amorphous Al₂O₃, MF₄ hands one F to one Al atom, while the rest of it bonds to an O atom", "what_changes": "the central atom M", "here": "Ti"}], "method": {"slab": "The slab was cut from a glass that the learned potential PET-MAD-S 1.6 quenched from the melt, and that r²SCAN+rVV10 relaxed to zero stress. Its lower part is held, and carries three split water molecules. That potential placed the water, and annealed the slab, and r²SCAN+rVV10 then chose among several forms. For this record DFT relaxed all but the 52 held atoms of the slab's 99 (Al₃₆H₆O₅₇), in a periodic cell of 10.36 by 10.70 Å at 90° (1.11 nm²) that is 25 Å high.", "dft": "Plane-wave PAW DFT, with a cutoff of 570 eV (around which the plane waves fade out), the Γ point alone, Gaussian smearing of 0.02 eV and a dipole correction. Each gas is one molecule in a box, at the same cutoff. Structures were converged on r²SCAN+rVV10's own forces, to 0.03 eV/Å unless a doubt says otherwise, by our optimiser, in which a learned potential only chooses the next point. Each energy is then a single point with a search for lower electronic states, magnetic ones included. The values in HSE06-D3(BJ), rev-vdW-DF2, RPBE and ωB97M-V are such single points on r²SCAN+rVV10's structures, and not those methods' own minima or saddles. RPBE has no dispersion term, so can put a state that dispersion binds, as it does a large adsorbed molecule, far too high.", "search": "Paths were searched with the potential PET-MAD (PET-MAD-S 1.6, learned from r²SCAN without spin), with D3(BJ) added. From 32 choices of reacting atoms it relaxed 225 poses with the bonds half made, tried to climb from 37 of them to saddles, and drove the bonds from 20 other starts, and found 21 paths, repeats included. The choices were of these sorts: Ti goes to a bridging O of the same Al atom; Ti goes to a bridging O that isn't bonded to that Al atom. 3 of the lowest paths were then tried in the DFT run that gave the path that was first chosen. Each saddle has a negative curvature in DFT, and was followed down on both sides. A lower path, or another reaction altogether, may exist. Any barrier between the gas and the path's start wasn't searched for in DFT.", "zero_point_terms": "They are harmonic, from the vibrations of 10 atoms at and around the reacting bonds, with all the others held.", "warnings": "The optimiser's points go through the program's interface for dynamics, which can warn of a trajectory's energy whenever the search jumps to an unrelated structure. A real change of electronic state at a given structure shows against its single point, and is then listed as a doubt."}, "known_errors": ["This sort of step hasn't been checked against measurements on surfaces.", "A search with twice the effort and another seed led DFT to a highest saddle or a product over 0.1 eV lower in 8 of 28 repeated cases (by up to 1.19 eV), and to another sort of outcome in 3. On bare oxides alone, it found a lower one in 4 of 7. A finer k-mesh changed 14 cases' energies by 0.003 eV on average (0.4% of their mean size), and by at most 0.01.", "Molecules and crystals passed our check of the changes between like cases, against measured or tabulated enthalpies, which include the vibrations that these energies lack. r²SCAN+rVV10's mean errors, with their shares of the enthalpies' mean size, were 0.17 eV (5%) for 19 sublimations of halides, 0.10 eV (9%) for 13 gaseous dimers and adducts, 0.31 eV (33%) for 9 gas reactions that each exchange two to four F for Cl (half of it from InF₃ alone) and 0.33 eV (35%) for 4 reactions that form gaseous acetylacetonates. In the first two groups its values mostly lie above the enthalpies. On r²SCAN+rVV10's structures the four shares were 4, 8, 50 and 52% in HSE06-D3(BJ); 11, 10, 39 and 46% in rev-vdW-DF2; 43, 42, 41 and 53% in RPBE; 4, 5, 35 and 24% in ωB97M-V.", "Energies are electronic ones, extrapolated to no smearing, with no zero-point, thermal or entropy terms and no spin–orbit coupling. They hold for this slab and coverage, and the slab's size wasn't varied for this case.", "Products in which the halogen has also taken the site of one of the surface's O weren't sought, so the series leave out the few that turned up. "], "doubts": ["This is one patch of 1.1 nm² of one glass, whose sites differ from each other and from other patches'."], "reacting_bonds": {"site_and_mechanism": "Ti goes to a bridging O of the same Al atom", "bonds_to_form": ["F104–Al88", "Ti100–O71"], "bonds_to_break": ["Ti100–F104"], "bonds_free_to_break_or_stay": ["O71–Al88"]}, "outcome": "One saddle was found on the path. ", "values": [{"quantity": "barrier", "definition": "The energy of the saddle less that of the path's start.", "eV": {"r²SCAN+rVV10": 0.35, "HSE06-D3(BJ)": 0.28, "rev-vdW-DF2": 0.29, "RPBE": 0.23, "ωB97M-V": 0.33}, "agreement": "The slab's 4 methods with dispersion span 0.07 eV, or 20% of r²SCAN+rVV10's value.", "zero_point_term_to_add_eV": {"r²SCAN+rVV10": -0.02}}, {"quantity": "saddle's energy from the gas", "definition": "The energy of the saddle less that of the reactants apart. It's negative where the saddle lies below the gas's level.", "eV": {"r²SCAN+rVV10": -2.44, "HSE06-D3(BJ)": -2.37, "rev-vdW-DF2": -2.05, "RPBE": -1.17, "ωB97M-V": -2.29}, "agreement": "The slab's 4 methods with dispersion agree on the sign, and span 0.39 eV, or 16% of r²SCAN+rVV10's value. RPBE, without dispersion, has the same sign as r²SCAN+rVV10.", "zero_point_term_to_add_eV": {"r²SCAN+rVV10": 0.04}}, {"quantity": "reverse barrier", "definition": "The energy of the saddle less that of the path's end.", "eV": {"r²SCAN+rVV10": 0.03, "HSE06-D3(BJ)": 0.06, "rev-vdW-DF2": 0.05, "RPBE": -0.01, "ωB97M-V": 0.07}, "agreement": "The slab's 4 methods with dispersion span 0.04 eV.", "zero_point_term_to_add_eV": {"r²SCAN+rVV10": -0.01}}, {"quantity": "adsorption energy", "definition": "The energy of the path's start less that of the reactants apart. It's negative where the gas binds. That state is a chemically bound adduct, with Ti100–O71 formed. Only places near the reacting sites were searched.", "eV": {"r²SCAN+rVV10": -2.79, "HSE06-D3(BJ)": -2.65, "rev-vdW-DF2": -2.34, "RPBE": -1.4, "ωB97M-V": -2.62}, "agreement": "The slab's 4 methods with dispersion agree on the sign, and span 0.45 eV, or 16% of r²SCAN+rVV10's value. RPBE, without dispersion, has the same sign as r²SCAN+rVV10.", "zero_point_term_to_add_eV": {"r²SCAN+rVV10": 0.06}}, {"quantity": "reaction energy", "definition": "The energy of the path's end less that of the reactants apart. It's negative where the step releases energy. The product is the minimum in which this path ends, and may not be the lowest.", "eV": {"r²SCAN+rVV10": -2.47, "HSE06-D3(BJ)": -2.43, "rev-vdW-DF2": -2.09, "RPBE": -1.16, "ωB97M-V": -2.35}, "agreement": "The slab's 4 methods with dispersion agree on the sign, and span 0.38 eV, or 15% of r²SCAN+rVV10's value. RPBE, without dispersion, has the same sign as r²SCAN+rVV10.", "zero_point_term_to_add_eV": {"r²SCAN+rVV10": 0.05}}, {"quantity": "reaction energy to the lowest product found", "definition": "The same equation's energy, to a product that DFT relaxed from a given start, which was adapted from a like gas's structure on this face. No path to that product is given. This case's series take this value. Its route or site: Ti goes to a bridging O that isn't bonded to that Al atom. In it Al88 is bonded to O82, O61, O71 and F102; O90 is bonded to Al75, Ti100 and Al89; Ti100 is bonded to F104, F103, O90, O71 and F102; F101 is bonded to Al75 and Al84. In that product the ligand is mainly on another metal atom than the reacting one.", "eV": {"r²SCAN+rVV10": -3.48, "HSE06-D3(BJ)": -3.38, "rev-vdW-DF2": -3.03, "RPBE": -2.11, "ωB97M-V": -3.36}, "agreement": "The slab's 4 methods with dispersion agree on the sign, and span 0.45 eV, or 13% of r²SCAN+rVV10's value. RPBE, without dispersion, has the same sign as r²SCAN+rVV10."}], "rate_constants": {"about": "log₁₀ of rates in s⁻¹ over one saddle at one site, by harmonic transition-state theory. Each takes its method's energies, and r²SCAN+rVV10's quantum vibrations of the atoms that the zero-point terms cover, with those under 50 cm⁻¹ raised to that. The spread is that of the methods with dispersion. It isn't the whole error, since tunnelling, other paths, anharmonic motion and the other atoms' entropy are left out. None is given where a barrier is too low for the theory, or from a molecule that the method binds by under 3kT. They haven't been checked against measurements, and aren't rates of growth or etching.", "tables": [{"of": "From the path's start over the saddle. The molecule can desorb instead, so this doesn't rank gases by how readily they react.", "rates": [{"celsius": 150, "log10_per_second": {"r²SCAN+rVV10": 9.0, "HSE06-D3(BJ)": 9.9, "rev-vdW-DF2": 9.7, "RPBE": 10.4, "ωB97M-V": 9.3}, "spread_in_decades": 0.9}, {"celsius": 250, "log10_per_second": {"r²SCAN+rVV10": 9.8, "HSE06-D3(BJ)": 10.5, "rev-vdW-DF2": 10.3, "RPBE": 10.9, "ωB97M-V": 10.0}, "spread_in_decades": 0.7}, {"celsius": 350, "log10_per_second": {"r²SCAN+rVV10": 10.4, "HSE06-D3(BJ)": 11.0, "rev-vdW-DF2": 10.8, "RPBE": 11.3, "ωB97M-V": 10.5}, "spread_in_decades": 0.6}]}, {"of": "Backwards from the path's end over the saddle.", "rates": [{"celsius": 150, "log10_per_second": {"r²SCAN+rVV10": null, "HSE06-D3(BJ)": 11.9, "rev-vdW-DF2": 12.0, "RPBE": null, "ωB97M-V": 11.8}}, {"celsius": 250, "log10_per_second": {"r²SCAN+rVV10": null, "HSE06-D3(BJ)": 12.0, "rev-vdW-DF2": 12.1, "RPBE": null, "ωB97M-V": 11.9}}, {"celsius": 350, "log10_per_second": {"r²SCAN+rVV10": null, "HSE06-D3(BJ)": 12.1, "rev-vdW-DF2": 12.2, "RPBE": null, "ωB97M-V": 12.0}}]}]}, "notes": ["The bond Ti100–O71 is already made at the path's start, so the reagent is chemically bound there, and any barrier to that bond's forming is unknown."], "states": {"about": "All of these are r²SCAN+rVV10's, unless a key names another method. An atom's number is its place in the cell, and a bonded neighbour is any atom within about 1.3 times the sum of the covalent radii, which at a saddle can be a mere contact. Energies count from the surface before the step, with any arriving gas far away. An imaginary wavenumber is from DFT's curvature along a direction that the optimiser's model gave, so its size is a lower limit. A slab's gap and edges are those of the whole thin slab at its k-points, surface states and underside included, so they aren't the material's own. Where a molecule has no bound empty level, its LUMO is a state of its box. The dipole is the whole cell's, and is positive where its positive end is on top. A bond is called parted once it's over a fifth longer than at first, so its atoms can still be bonded neighbours.", "in_order": [{"state": "the surface before the step", "is": "a minimum", "lengths_Å": {"O71–Al88": 1.67}, "bonded_neighbours_Å": {"O71": "Al88 1.67, Al89 1.77", "Al88": "O71 1.67, O82 1.67, O61 1.76"}, "bader_charges_e": {"O71": -1.68, "Al88": 2.54}, "gap_eV": {"r²SCAN+rVV10": 4.33, "HSE06-D3(BJ)": 5.39}, "band_edges_from_the_vacuum_eV": {"r²SCAN+rVV10": {"highest_filled": -7.2, "lowest_empty": -2.87}, "HSE06-D3(BJ)": {"highest_filled": -8.03, "lowest_empty": -2.64}}, "dipole_e_Å": -0.65}, {"state": "the arriving gas", "is": "a molecule of TiF₄", "lengths_Å": {"Ti100–F104": 1.75}, "bonded_neighbours_Å": {"Ti100": "F102 1.75, F104 1.75, F101 1.75, F103 1.75", "F104": "Ti100 1.75"}, "bader_charges_e": {"Ti100": 2.42, "F104": -0.61}, "homo_lumo_gap_eV": {"r²SCAN+rVV10": 6.94, "HSE06-D3(BJ)": 8.61}}, {"state": "the path's start", "is": "a minimum", "energy_eV": -2.79, "lengths_Å": {"F104–Al88": 1.78, "Ti100–O71": 2.01, "Ti100–F104": 2.05, "O71–Al88": 1.79}, "bonded_neighbours_Å": {"O71": "Al88 1.79, Al89 1.88, Ti100 2.01", "Al88": "O82 1.69, O61 1.77, O71 1.79, F104 1.78", "Ti100": "F103 1.76, F101 1.77, F104 2.05, F102 2.09, O71 2.01, O90 2.01", "F104": "Al88 1.78, Ti100 2.05"}, "bader_charges_e": {"O71": -1.5, "Al88": 2.58, "Ti100": 2.42, "F104": -0.82, "sum over the atoms from the gas": -0.41}, "gap_eV": {"r²SCAN+rVV10": 2.75, "HSE06-D3(BJ)": 4.15}, "dipole_e_Å": -0.84, "other_bonds_since_the_reactants": "Al63–O77, Al75–F102 and O90–Ti100 formed"}, {"state": "the saddle", "is": "a saddle", "energy_eV": -2.44, "lengths_Å": {"F104–Al88": 1.67, "Ti100–O71": 1.94, "Ti100–F104": 2.89, "O71–Al88": 1.85}, "angles_deg": {"Ti100–F104–Al88": 78, "O71–Al88–F104": 96, "F104–Ti100–O71": 62, "Al88–O71–Ti100": 106}, "imaginary_wavenumber_per_cm": 72, "bonded_neighbours_Å": {"O71": "Al88 1.85, Al89 1.91, Ti100 1.94", "Al88": "F104 1.67, O82 1.70, O61 1.80, O71 1.85", "Ti100": "F103 1.74, F101 1.74, F102 2.12, O90 1.93, O71 1.94", "F104": "Al88 1.67"}, "bader_charges_e": {"O71": -1.48, "Al88": 2.58, "Ti100": 2.38, "F104": -0.88, "sum over the atoms from the gas": -0.48}, "gap_eV": {"r²SCAN+rVV10": 2.76, "HSE06-D3(BJ)": 4.16}, "dipole_e_Å": -0.85, "other_bonds_since_the_reactants": "Al63–O77, Al75–F102 and O90–Ti100 formed"}, {"state": "the path's end", "is": "a minimum", "energy_eV": -2.47, "lengths_Å": {"F104–Al88": 1.66, "Ti100–O71": 1.93, "Ti100–F104": 3.35, "O71–Al88": 1.85}, "bonded_neighbours_Å": {"O71": "Al88 1.85, Al89 1.95, Ti100 1.93", "Al88": "F104 1.66, O82 1.73, O61 1.80, O71 1.85", "Ti100": "F103 1.74, F101 1.75, F102 2.07, O90 1.91, O71 1.93", "F104": "Al88 1.66"}, "bader_charges_e": {"O71": -1.47, "Al88": 2.59, "Ti100": 2.38, "F104": -0.88, "sum over the atoms from the gas": -0.49}, "gap_eV": {"r²SCAN+rVV10": 2.65, "HSE06-D3(BJ)": 4.02}, "dipole_e_Å": -0.68, "other_bonds_since_the_reactants": "Al58–O82, Al63–O77, Al75–F102 and O90–Ti100 formed"}]}, "structures": {"about": "Positions in Å of the reacting groups and the atoms that hold them, with the vacuum along +z. The minima and saddles are r²SCAN+rVV10's. The slab is periodic in its plane, so two bonded atoms may be printed a cell apart.", "the path's start": "O61 11.05 5.59 14.70; O71 8.80 6.47 16.29; Al75 8.91 2.55 15.15; O82 11.54 8.05 15.66; Al88 10.55 6.72 15.96; Al89 7.63 5.74 15.02; O90 8.69 4.29 15.36; Ti100 8.94 4.74 17.30; F101 7.20 4.88 17.51; F102 9.05 2.68 16.96; F103 9.33 4.40 18.98; F104 10.81 5.58 17.30", "the saddle": "O61 11.03 5.53 14.84; O71 8.81 6.35 16.35; Al75 8.83 2.51 15.08; O82 11.34 8.16 15.24; Al88 10.56 6.84 15.98; Al89 7.62 5.74 14.98; O90 8.63 4.26 15.35; Ti100 8.90 4.63 17.23; F101 7.33 4.68 17.98; F102 8.73 2.54 16.86; F103 10.13 4.17 18.36; F104 11.17 6.41 17.47", "the path's end": "O61 11.02 5.52 14.88; O71 8.83 6.34 16.34; Al75 8.83 2.50 15.08; O82 11.18 8.19 14.88; Al88 10.52 6.93 15.88; Al89 7.60 5.73 14.97; O90 8.57 4.24 15.35; Ti100 8.96 4.62 17.19; F101 7.54 4.64 18.21; F102 8.90 2.57 16.89; F103 10.50 4.48 17.98; F104 11.34 6.98 17.32"}, "run_times": ["search for a molecule's low forms with the learned potential OrbMol-v2 (5 atoms): 13 s on 8 vCPUs (Intel Xeon).", "search for the step's paths with the learned potential PET-MAD and D3(BJ) (104 atoms): 4,121 s on 16 vCPUs (Intel Xeon).", "r²SCAN+rVV10 relaxation, with the learned potential PET-MAD choosing the steps, 11 runs (99 to 104 atoms): 42 to 144 s each on 16 vCPUs (AMD EPYC, AMD EPYC 9755, Intel Xeon).", "r²SCAN+rVV10 single point, with a search for lower electronic states, 16 runs (99 to 104 atoms): 46 to 224 s each on 16 vCPUs (AMD EPYC 9755, Intel Xeon).", "r²SCAN+rVV10 relaxation of a molecule in the DFT code, with the learned potential PET-MAD choosing the steps (5 atoms): 21 s on 8 vCPUs (AMD EPYC).", "r²SCAN+rVV10 single point of a molecule in the DFT code, with a search for lower electronic states (5 atoms): 24 s on 8 vCPUs (AMD EPYC).", "r²SCAN+rVV10 search for saddles and their ends in the DFT code, with the learned potential PET-MAD choosing the steps, 2 runs (104 atoms): 502 to 571 s each on 16 vCPUs (AMD EPYC 9755, Intel Xeon).", "search for the lowest product with the learned potential PET-MAD and D3(BJ) (104 atoms): 654 s on 16 vCPUs (AMD EPYC).", "rev-vdW-DF2 single point of a molecule in the DFT code, with a search for lower electronic states (5 atoms): 14 s on 8 vCPUs (AMD EPYC).", "RPBE single point of a molecule in the DFT code, with a search for lower electronic states (5 atoms): 9 s on 8 vCPUs (AMD EPYC).", "HSE06-D3(BJ) single point of a molecule in the DFT code, with a search for lower electronic states (5 atoms): 20 s on 8 vCPUs (AMD EPYC).", "ωB97M-V single point of a molecule in the DFT code, with a search for lower electronic states (5 atoms): 39 s on 8 vCPUs (AMD EPYC).", "rev-vdW-DF2 single point, with a search for lower electronic states (99 atoms): 34 s on 16 vCPUs (Intel Xeon).", "RPBE single point, with a search for lower electronic states (99 atoms): 28 s on 16 vCPUs (AMD EPYC).", "HSE06-D3(BJ) single point, with a search for lower electronic states (99 atoms): 13 s on one H100.", "ωB97M-V single point, with a search for lower electronic states (99 atoms): 21 s on one H100.", "rev-vdW-DF2 single points on 3 structures in the DFT code, with a search for lower electronic states, 2 runs (104 atoms): 172 to 199 s each on 16 vCPUs (AMD EPYC 9755, Intel Xeon 6975P-C).", "RPBE single points on 3 structures in the DFT code, with a search for lower electronic states, 2 runs (104 atoms): 97 to 104 s each on 16 vCPUs (AMD EPYC 9755).", "HSE06-D3(BJ) single points on 3 structures in the DFT code, with a search for lower electronic states, 2 runs (104 atoms): 38 to 48 s each on one H100.", "ωB97M-V single points on 3 structures in the DFT code, with a search for lower electronic states, 2 runs (104 atoms): 66 to 91 s each on one H100.", "r²SCAN+rVV10 force constants by finite differences in the DFT code, 8 runs (99 to 104 atoms): 303 to 1,616 s each on 16 vCPUs (AMD EPYC 9755, Intel Xeon, Intel Xeon 6975P-C).", "r²SCAN+rVV10 force constants by finite differences in the DFT code (5 atoms): 76 s on 8 vCPUs (AMD EPYC)."]}